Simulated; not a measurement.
{"material": "amorphous SiO₂/largely crystalline HfO₂ with an oxide layer of 50% Al and 50% Lu", "family": "dipole layers between amorphous silica and largely crystalline hafnia", "design": {"dopant": "Al", "codopant": "Lu", "share": 50}, "added_cations_1e14_per_cm2": {"Al": 3.63, "Lu": 3.63}, "method": "Learned potentials made this structure. NEP89 quenched the two films, and PET-MAD relaxed them, and then, with every mass set to 25 u, melted the middle of the stack at 5000 K, held it at 3200 K for 4.5 ps, cooled it to 1400 K in 9 ps and then to 100 K, and relaxed it. r²SCAN at 500 eV (PAW, Γ point, dipole correction) then relaxed it for up to 12 steps, towards 0.12 eV/Å. Atoms tagged 0 stayed where the potentials put them, and those tagged 2 moved as one body. The undoped stacks' and crystalline oxides' values were calculated beforehand in the DFT code, with the same PAW files. A threshold shift is the vacuum step of a blank, which is the same stack with a layer of HfO₂, less this stack's.", "check_against_measurements": "This method missed its check: for six elements, differences between mean shifts were 0.32 V off, where 0.25 was allowed and predicting no change gives 0.44. That supports a large change's direction, and not its size. The other quantities are unchecked. Measured with Al alone, in other stacks: +40 mV for each 10¹⁴/cm² (Suarez-Segovia et al., IEEE Electron Device Letters), and +0.12 V for 0.56 nm of its oxide (Zheng et al., IEEE Transactions on Electron Devices, 2022). No measured shift was compared for Lu.", "limits": "There is no silicon channel, gate metal or fixed charge, and the layer was put at the interface by hand. The potentials have no explicit long-range electrostatics. PET-MAD's energies favour large dipoles more than r²SCAN's do, so it probably exaggerates differences between layers. The slab's free faces can set its gap. The melt's height is fixed by an assumed volume for each oxide, which the added thickness mostly repeats.", "note": "This is one small glass. Its step scatters from glass to glass by 0.6 to 1.2 V, depending on the layer, so only the mean of many is a prediction. A state's shares are as the DFT code divides it among the atoms, and another division would give other shares.", "zero_of_the_shifts": "The blank only adds HfO₂ to HfO₂, which should shift nothing, yet its vacuum step lies 0.26 ± 0.05 V from that of the stack with no layer, for an unknown cause. So the zero of these shifts is unsure by about that much, and those from the blank were mostly more negative than the measured ones. This layer's mean shift is negative from the blank and positive from the stack with no layer, so the calculation doesn't show which way it moves a threshold.", "threshold_shift_of_all_cells_V": {"mean": -0.135, "standard_error": 0.084, "cells": 128, "mean_from_the_stack_with_no_layer": 0.13}, "r2SCAN": {"vacuum_step_hafnia_less_silica_eV": -1.431, "slab_gap_eV": 4.488, "highest_filled_state_shares": {"O": 0.92, "Si": 0.02, "Hf": 0.01, "Al": 0.01, "Lu": 0.04}, "lowest_empty_state_shares": {"O": 0.39, "Si": 0.0, "Hf": 0.61, "Al": 0.0, "Lu": 0.0}, "threshold_shift_V": -0.093, "largest_force_left_eV_per_angstrom": 0.049, "dopants": {"Al": {"effective_coordination_number": 4.06, "oxygen_bond_angstrom": 1.778, "share_of_its_oxygens_on_Si": 0.75, "share_of_its_oxygens_on_Hf": 0.38}, "Lu": {"effective_coordination_number": 5.29, "oxygen_bond_angstrom": 2.19, "share_of_its_oxygens_on_Si": 0.41, "share_of_its_oxygens_on_Hf": 0.68}}, "Si_O_Si_bridges": 39, "oxygens_on_one_Si": 18, "O_O_bonds": 0}, "structure_from_the_learned_potentials": {"cell_angstrom": [10.5, 10.5, 29.0], "elements": "O Si Si O O O Si O O O O Si O Si Si O Si Si O O O Si Si O O O O O O O O O Si O O O Si Si O O O Si O O O O Si O Si O Si O O O O Si O O Si Si O O Si Si O O Si O Si O O O Hf O O Hf O O Hf O O O Hf Hf Hf O O Hf O O Hf O O Hf O O O Hf O O O O O O Hf Hf O O O O O O O O O O O Hf Hf O O O O O O Hf Hf O O Hf O O Hf Hf Hf O O O O Hf O Hf Hf Hf Al O O O Al O Lu Lu Lu O Al O O Al O O O O O Lu", "tags": "11011110011110101111101110110111100101000000001100000110011111001001000012212211222112212211122211111112211121121222122111212212221122222111122111111111111111111111", "positions_angstrom": [[1.298, 2.53, 9.86], [1.762, 8.016, 9.462], [0.545, 3.571, 8.932], [3.751, 9.405, 16.243], [10.443, 4.745, 9.953], [7.203, 2.343, 12.26], [3.97, 4.299, 13.262], [4.433, 6.752, 5.345], [5.133, 9.379, 5.841], [8.749, 9.189, 10.688], [4.87, 5.541, 9.56], [10.058, 6.186, 10.571], [6.28, 6.994, 14.29], [8.955, 9.348, 6.982], [7.619, 6.956, 15.177], [5.259, 4.156, 5.401], [8.328, 3.82, 15.574], [5.953, 6.299, 12.857], [0.417, 5.446, 14.294], [4.712, 0.199, 10.508], [4.658, 3.961, 14.69], [8.358, 6.497, 8.235], [3.37, 10.13, 11.266], [4.75, 3.455, 12.067], [0.387, 2.445, 12.535], [4.256, 7.725, 7.782], [8.583, 6.624, 9.845], [9.711, 6.216, 12.095], [6.817, 6.023, 8.159], [7.359, 7.886, 16.447], [1.021, 3.519, 15.84], [7.923, 5.37, 15.443], [5.942, 10.342, 9.489], [9.848, 2.943, 7.958], [9.446, 10.3, 8.196], [6.456, 7.335, 11.768], [4.066, 5.213, 5.779], [0.891, 1.658, 11.175], [5.896, 3.523, 7.811], [5.955, 1.586, 5.886], [10.474, 4.151, 5.668], [6.244, 3.152, 6.266], [1.408, 8.662, 8.019], [2.59, 8.597, 5.778], [10.284, 9.016, 6.056], [8.441, 7.936, 7.556], [6.371, 3.611, 11.768], [9.922, 0.945, 10.744], [6.064, 0.06, 6.5], [7.864, 3.404, 6.079], [1.165, 8.214, 6.486], [2.559, 4.74, 5.332], [1.379, 4.453, 7.835], [7.379, 0.671, 9.722], [2.177, 0.762, 11.469], [1.242, 4.994, 6.283], [0.971, 6.608, 6.314], [2.522, 6.594, 9.357], [2.904, 0.292, 16.298], [8.886, 0.013, 9.775], [6.332, 8.789, 9.518], [6.757, 4.003, 10.191], [9.262, 3.897, 6.743], [3.867, 6.323, 8.572], [2.624, 9.058, 10.284], [5.434, 0.229, 7.999], [4.122, 8.143, 6.184], [0.43, 7.484, 10.194], [6.134, 4.733, 8.873], [9.126, 5.378, 7.385], [7.634, 10.082, 6.342], [3.843, 5.244, 7.378], [0.356, 2.688, 17.618], [5.617, 7.675, 21.852], [5.616, 10.398, 21.658], [10.274, 9.266, 15.404], [9.116, 7.674, 21.85], [7.368, 5.188, 23.613], [0.43, 7.637, 18.36], [7.403, 3.868, 19.382], [9.119, 10.398, 21.659], [0.366, 2.748, 23.663], [9.116, 3.896, 23.24], [9.059, 5.143, 19.572], [7.39, 2.363, 18.074], [3.866, 5.189, 23.613], [9.114, 2.424, 21.85], [1.624, 5.676, 15.918], [3.866, 7.997, 23.665], [7.366, 2.747, 23.668], [9.286, 10.395, 19.365], [0.464, 1.114, 19.911], [0.235, 9.049, 19.891], [9.118, 9.145, 23.242], [0.367, 7.997, 23.665], [0.367, 10.439, 23.616], [7.659, 9.167, 19.426], [2.19, 4.853, 19.577], [3.193, 6.75, 15.523], [0.845, 8.251, 13.834], [7.221, 6.298, 20.048], [3.868, 0.63, 19.939], [9.188, 1.365, 17.915], [0.365, 5.189, 23.613], [2.117, 3.895, 23.24], [7.09, 7.535, 18.35], [3.81, 6.218, 19.937], [4.359, 5.893, 12.902], [7.366, 10.438, 23.616], [2.177, 3.377, 18.16], [7.048, 2.764, 15.822], [9.118, 5.148, 21.656], [3.947, 3.69, 19.904], [2.117, 10.398, 21.658], [5.617, 5.149, 21.657], [5.617, 2.424, 21.853], [7.503, 1.159, 19.959], [5.617, 3.895, 23.24], [7.366, 6.56, 22.14], [5.401, 3.501, 17.632], [9.048, 6.647, 18.274], [0.43, 6.262, 20.027], [2.117, 2.423, 21.85], [9.009, 3.699, 17.073], [3.867, 2.748, 23.666], [3.866, 1.308, 22.141], [5.498, 4.933, 19.476], [7.367, 7.997, 23.667], [2.116, 5.149, 21.657], [2.117, 9.145, 23.241], [0.046, 3.858, 19.213], [9.963, 9.355, 17.49], [0.366, 6.559, 22.139], [5.617, 9.145, 23.242], [0.365, 1.309, 22.14], [2.116, 7.675, 21.849], [3.866, 10.439, 23.616], [3.906, 1.613, 16.112], [2.136, 0.755, 17.722], [1.946, 10.217, 19.587], [5.866, 1.015, 18.014], [7.366, 1.309, 22.142], [3.866, 6.56, 22.139], [5.871, 10.289, 19.563], [5.217, 2.937, 15.906], [6.797, 4.917, 12.672], [1.989, 6.022, 17.919], [9.228, 0.074, 14.476], [10.264, 6.886, 13.569], [5.317, 8.66, 18.644], [2.897, 8.58, 14.329], [3.859, 7.512, 17.553], [3.874, 2.177, 18.392], [5.608, 6.188, 17.917], [7.439, 8.046, 10.603], [2.391, 4.044, 13.407], [1.65, 10.354, 15.312], [0.707, 3.672, 13.978], [2.298, 8.577, 18.536], [9.292, 3.25, 14.387], [0.544, 7.32, 16.315], [8.946, 7.629, 14.49], [3.704, 9.482, 12.678], [8.912, 1.56, 13.058]]}, "structure_after_r2SCAN": {"cell_angstrom": [10.5, 10.5, 29.0], "elements": "O Si Si O O O Si O O O O Si O Si Si O Si Si O O O Si Si O O O O O O O O O Si O O O Si Si O O O Si O O O O Si O Si O Si O O O O Si O O Si Si O O Si Si O O Si O Si O O O Hf O O Hf O O Hf O O O Hf Hf Hf O O Hf O O Hf O O Hf O O O Hf O O O O O O Hf Hf O O O O O O O O O O O Hf Hf O O O O O O Hf Hf O O Hf O O Hf Hf Hf O O O O Hf O Hf Hf Hf Al O O O Al O Lu Lu Lu O Al O O Al O O O O O Lu", "tags": "11011110011110101111101110110111100101000000001100000110011111001001000012212211222112212211122211111112211121121222122111212212221122222111122111111111111111111111", "positions_angstrom": [[1.369, 2.524, 9.796], [1.786, 8.006, 9.448], [0.545, 3.571, 8.932], [4.204, 9.165, 16.09], [10.46, 4.731, 9.952], [7.503, 2.287, 12.153], [4.3, 4.163, 13.28], [4.433, 6.752, 5.345], [5.133, 9.379, 5.841], [8.79, 9.228, 10.712], [4.871, 5.53, 9.564], [10.096, 6.185, 10.555], [6.641, 6.866, 14.241], [8.955, 9.348, 6.982], [7.987, 6.818, 15.115], [5.259, 4.156, 5.401], [8.705, 3.688, 15.538], [6.223, 6.193, 12.825], [0.739, 5.293, 14.19], [4.792, 0.229, 10.481], [5.052, 3.816, 14.671], [8.358, 6.497, 8.235], [3.484, 10.078, 11.206], [5.022, 3.334, 12.053], [0.621, 2.388, 12.47], [4.256, 7.725, 7.782], [8.624, 6.634, 9.84], [9.83, 6.161, 12.092], [6.817, 6.023, 8.159], [7.718, 7.741, 16.383], [1.373, 3.335, 15.754], [8.289, 5.232, 15.389], [6.007, 10.36, 9.466], [9.848, 2.943, 7.958], [9.446, 10.3, 8.196], [6.572, 7.286, 11.737], [4.066, 5.213, 5.779], [1.026, 1.608, 11.089], [5.896, 3.523, 7.811], [5.955, 1.586, 5.886], [10.474, 4.151, 5.668], [6.244, 3.152, 6.266], [1.408, 8.662, 8.019], [2.59, 8.597, 5.778], [10.284, 9.016, 6.056], [8.441, 7.936, 7.556], [6.622, 3.535, 11.699], [10.035, 0.921, 10.705], [6.064, 0.06, 6.5], [7.864, 3.404, 6.079], [1.165, 8.214, 6.486], [2.559, 4.74, 5.332], [1.379, 4.453, 7.835], [7.432, 0.699, 9.685], [2.291, 0.698, 11.384], [1.242, 4.994, 6.283], [0.971, 6.608, 6.314], [2.507, 6.564, 9.334], [3.372, 0.058, 16.16], [8.929, 0.028, 9.769], [6.398, 8.807, 9.509], [6.864, 3.998, 10.127], [9.262, 3.897, 6.743], [3.867, 6.323, 8.572], [2.732, 9.002, 10.239], [5.434, 0.229, 7.999], [4.122, 8.143, 6.184], [0.451, 7.502, 10.19], [6.134, 4.733, 8.873], [9.126, 5.378, 7.385], [7.634, 10.082, 6.342], [3.843, 5.244, 7.378], [0.793, 2.469, 17.511], [6.111, 7.388, 21.708], [6.11, 10.111, 21.515], [10.699, 9.104, 15.3], [9.61, 7.387, 21.707], [7.862, 4.901, 23.469], [0.901, 7.381, 18.218], [7.865, 3.593, 19.288], [9.613, 10.111, 21.515], [0.86, 2.46, 23.519], [9.61, 3.608, 23.096], [9.524, 4.88, 19.414], [7.852, 2.099, 17.976], [4.36, 4.902, 23.47], [9.608, 2.137, 21.707], [2.063, 5.458, 15.754], [4.36, 7.71, 23.522], [7.86, 2.46, 23.525], [9.769, 10.135, 19.216], [0.95, 0.838, 19.771], [0.708, 8.782, 19.749], [9.612, 8.857, 23.098], [0.861, 7.71, 23.521], [0.861, 10.152, 23.472], [8.134, 8.917, 19.308], [2.653, 4.59, 19.429], [3.638, 6.513, 15.397], [1.21, 8.078, 13.701], [7.71, 6.02, 19.918], [4.353, 0.361, 19.82], [9.665, 1.141, 17.777], [0.859, 4.902, 23.47], [2.611, 3.607, 23.096], [7.551, 7.283, 18.265], [4.278, 5.952, 19.777], [4.641, 5.764, 12.912], [7.86, 10.15, 23.472], [2.636, 3.098, 18.03], [7.468, 2.576, 15.701], [9.612, 4.861, 21.512], [4.41, 3.422, 19.793], [2.611, 10.11, 21.515], [6.111, 4.862, 21.513], [6.111, 2.137, 21.709], [7.987, 0.902, 19.813], [6.111, 3.608, 23.096], [7.86, 6.273, 21.996], [5.864, 3.251, 17.545], [9.517, 6.398, 18.127], [0.909, 5.999, 19.879], [2.611, 2.136, 21.707], [9.399, 3.53, 17.029], [4.361, 2.461, 23.522], [4.36, 1.021, 21.998], [5.964, 4.651, 19.338], [7.861, 7.709, 23.523], [2.61, 4.861, 21.513], [2.611, 8.857, 23.097], [0.526, 3.602, 19.118], [10.415, 9.128, 17.378], [0.86, 6.272, 21.995], [6.111, 8.858, 23.098], [0.859, 1.022, 21.996], [2.61, 7.388, 21.705], [4.36, 10.151, 23.473], [4.371, 1.382, 15.976], [2.641, 0.473, 17.607], [2.429, 9.932, 19.453], [6.336, 0.752, 17.874], [7.86, 1.022, 21.998], [4.36, 6.273, 21.995], [6.346, 10.026, 19.419], [5.648, 2.725, 15.814], [7.081, 4.836, 12.588], [2.431, 5.745, 17.754], [9.657, -0.042, 14.435], [10.589, 6.743, 13.507], [5.773, 8.393, 18.546], [3.275, 8.348, 14.21], [4.333, 7.238, 17.417], [4.336, 1.906, 18.29], [6.09, 5.919, 17.795], [7.508, 8.067, 10.588], [2.728, 3.916, 13.489], [2.089, 10.15, 15.202], [1.0, 3.52, 13.919], [2.779, 8.294, 18.417], [9.647, 3.13, 14.34], [1.031, 7.138, 16.169], [9.32, 7.506, 14.468], [3.902, 9.419, 12.585], [9.163, 1.454, 13.045]]}, "run_times": ["melt and quench of 2 cells with the learned potential PET-MAD, 64 runs (164 atoms): 1,995 to 9,779 s each on 4 vCPUs (AMD EPYC, Intel Xeon).", "r²SCAN relaxation, 128 runs (164 atoms): 112 to 1,323 s each on 16 vCPUs (AMD EPYC, Intel Xeon).", "HSE06 single point, 4 runs (164 atoms): 465 to 847 s each on 16 vCPUs (AMD EPYC, Intel Xeon)."]}